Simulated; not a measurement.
{"formula": "C15H13F2NO4", "space_group": "P-1", "property": "Bader charges", "method": {"name": "r²SCAN+rVV10, with Bader's analysis of the density", "program": "our DFT code", "known_error": "In our tests on over 100 crystals, our DFT code's and VASP's mean charges of an element differed by 0.01 e in the median, and by about 0.3 e at most, in perchlorates, where our DFT code's match a calculation with all the electrons."}, "notes": ["Sites are numbered by element in the order of the structure's list, and are given only where an element's atoms differ by 0.05 e or more.", "A Bader charge is not an oxidation state: in a salt it's usually smaller, and in an alloy it also counts how the atoms share the space.", "Our own script averages the atoms' charges, and gives any maximum of the density on a bond between two like atoms of a non-metal or metalloid to those atoms.", "The remaining notes are on the crystal's structure and ground state.", "In a crystal of molecules, the gap in r²SCAN+rVV10 was typically 35 to 45% narrower than by G₀W₀ in our tests."], "values": {"mean_charges_e": {"C": 0.43, "H": 0.07, "O": -1.18, "N": -1.31, "F": -0.67}, "charges_of_unlike_sites_e": {"C1": 0.0, "C2": 1.48, "C3": 1.26, "C4": -0.03, "C5": -0.04, "C6": -0.04, "C7": 0.0, "C8": 0.03, "C9": -0.03, "C10": 1.16, "C11": 0.03, "C12": 1.75, "C13": -0.03, "C14": 0.41, "C15": 0.53, "H1": 0.03, "H2": 0.08, "H3": 0.08, "H4": 0.04, "H5": 0.06, "H6": 0.05, "H7": 0.07, "H8": 0.11, "H9": 0.08, "H10": 0.1, "H11": 0.08, "H12": 0.06, "H13": 0.08, "O1": -1.15, "O2": -1.23, "O3": -1.21, "O4": -1.14}, "mean_basin_volumes_Å3": {"C": 8.5, "H": 6.2, "O": 15.3, "N": 15.4, "F": 15.2}}, "structure": {"cell": {"a": 5.59, "b": 6.916, "c": 16.84, "alpha": 80.51, "beta": 88.15, "gamma": 81.95}, "sites": [["C", "2i", 0.0034, 0.2487, 0.0208], ["C", "2i", 0.0546, 0.2607, 0.8017], ["C", "2i", 0.0747, 0.7089, 0.0627], ["C", "2i", 0.092, 0.7535, 0.8385], ["C", "2i", 0.1402, 0.1522, 0.1814], ["C", "2i", 0.1613, 0.7047, 0.9184], ["C", "2i", 0.1694, 0.007, 0.5906], ["C", "2i", 0.1886, 0.6607, 0.2212], ["C", "2i", 0.238, 0.158, 0.0409], ["C", "2i", 0.2315, 0.4376, 0.3534], ["C", "2i", 0.2574, 0.6404, 0.3074], ["C", "2i", 0.2593, 0.4189, 0.4453], ["C", "2i", 0.3053, 0.1089, 0.121], ["C", "2i", 0.3083, 0.1786, 0.5652], ["C", "2i", 0.3472, 0.6096, 0.1625], ["H", "2i", -0.0208, 0.0478, 0.5748], ["H", "2i", 0.1433, 0.749, 0.337], ["H", "2i", 0.1925, 0.1129, 0.2439], ["H", "2i", 0.184, 0.963, 0.6557], ["H", "2i", 0.2193, 0.7221, 0.7908], ["H", "2i", 0.2419, 0.88, 0.5624], ["H", "2i", 0.2375, 0.3089, 0.5916], ["H", "2i", 0.3412, 0.6315, 0.9352], ["H", "2i", 0.3662, 0.1282, -0.0065], ["H", "2i", 0.4453, 0.6638, 0.3118], ["H", "2i", 0.4853, 0.0349, 0.1371], ["H", "2i", 0.5003, 0.1393, 0.5787], ["H", "2i", 0.5328, 0.5508, 0.1781], ["O", "2i", 0.0988, 0.2377, 0.8844], ["O", "2i", 0.2239, 0.2106, 0.7595], ["O", "2i", 0.2424, 0.5617, 0.4789], ["O", "2i", 0.2936, 0.2306, 0.4777], ["N", "2i", 0.2932, 0.6317, 0.0833], ["F", "2i", 0.008, 0.3881, 0.3406], ["F", "2i", 0.3959, 0.2984, 0.3249]], "relaxed_in": "r²SCAN+rVV10", "starting_structure": "a measured one from the Crystallography Open Database"}, "ground_state": {"method": "r²SCAN+rVV10", "program": "our DFT code", "energy_above_hull_meV_per_atom": 268, "magnetic_order": "none"}, "notes_on_the_results": {"notes": ["The remaining notes are on the crystal's structure and ground state.", "Its volume ends 7% smaller than in the measured structure from which it began. The calculation leaves out thermal and zero-point expansion."]}, "run_times": {"this_property": ["Our DFT code, r²SCAN+rVV10 single point with Bader charges (70 atoms, 72 k-points): 54 s on 16 vCPUs (Intel Xeon)."]}}